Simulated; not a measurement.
{"formula": "CaFe3Si2O8(OH)", "space_group": "P2_1/c", "property": "band gap and magnetic moments under pressure", "method": {"name": "r²SCAN+U (U = 2.5 eV on Fe), from cells of slightly less and more volume with the shape and atoms relaxed, at 0 K", "program": "dft", "known_error": "In our tests of r²SCAN on nine mostly stiff crystals without moments, the gap's dE/d ln V was on average 1.0 eV from the measured one and its dE/dP 7 meV per GPa, though a soft crystal's error per GPa can be many times that, and those tests say nothing of a magnet's slopes."}, "notes": ["The remaining notes are on the crystal's structure and ground state.", "In our tests on oxides, the gap in r²SCAN with a U missed measured ones by 0.5 eV on average, and was about as often too wide as too narrow.", "r²SCAN+U can choose the wrong magnetic order, or give one to a crystal that really has none."], "caution": "The crystal's structure or ground state is in some doubt; see the notes after the results.", "structure": {"cell": {"a": 5.885, "b": 8.797, "c": 13.022, "beta": 90.4}, "sites": [["Ca", "4e", 0.2454, 0.1299, 0.1879], ["Fe", "4e", 0.005, 0.5486, 0.8898], ["Fe", "4e", 0.2486, 0.2415, 0.9421], ["Fe", "4e", 0.4928, 0.5531, 0.8895], ["H", "4e", 0.2585, 0.0671, 0.7732], ["Si", "4e", 0.2485, 0.6308, 0.4592], ["Si", "4e", 0.253, 0.7274, 0.6793], ["O", "4e", 0.0171, 0.7279, 0.4363], ["O", "4e", 0.0204, 0.6722, 0.1713], ["O", "4e", 0.2453, 0.0279, 0.8991], ["O", "4e", 0.2542, 0.6011, 0.5846], ["O", "4e", 0.2582, 0.609, 0.7771], ["O", "4e", 0.26, 0.1103, 0.7033], ["O", "4e", 0.2699, 0.0314, 0.4902], ["O", "4e", 0.4813, 0.6676, 0.1707], ["O", "4e", 0.4812, 0.7257, 0.4338]], "relaxed_in": "r²SCAN+U (U = 2.5 eV on Fe)", "starting_structure": "a measured one from the Crystallography Open Database"}, "values": {"gap_slope_with_pressure_meV_per_GPa": -20.1, "gap_slope_with_log_volume_eV": 2.72, "least_direct_gap_slope_with_log_volume_eV": 2.71, "log_moment_slope_with_log_volume": 0.04, "hydrostatic_bulk_modulus_GPa": 136}, "ground_state": {"method": "r²SCAN+U", "program": "dft", "energy_above_hull_meV_per_atom": 0, "band_gap_eV": 1.21, "magnetic_order": "antiferromagnetic"}, "notes_on_the_results": {"notes": ["With 2% less and more volume (steps of 0.02 in ln V), and the shape and atoms relaxed, in the same magnetic order, the pressure changes by +2.87 and −2.55 GPa, which is a bulk modulus of 136 GPa. Each 1% of volume changes a by 0.45%, b by 0.24% and c by 0.32%, and the angles too.", "The r²SCAN+U gap changes by −55 meV when squeezed and by +54 meV when stretched, so dE/d ln V is 2.72 eV and dE/dP is −20.1 meV per GPa.", "The gap stays direct, so the least direct gap has nearly the same slope.", "The integral of the spin density's size, which is 0.79 μB per atom, changes by −0.08% when squeezed and by +0.08% when stretched, so d ln m/d ln V is 0.04.", "The remaining notes are on the crystal's structure and ground state.", "The lowest calculated mixture of competing phases rests on the fitted energy of Fe, with which that metal's compounds are usually off by 0.1 eV for each of its atoms, and seldom by over 0.3. Alloys and other metal-rich compounds of Fe are left out in r²SCAN+U, and one of them might lower the mixture."]}, "run_times": {"this_property": ["r²SCAN+U relaxation in a fixed cell, 7 runs (64 atoms, 60 k-points, spin-polarised): from 4.2 min (1 step) to 38 min (8 steps) on 16 vCPUs, summing to 96 min.", "r²SCAN+U single point with band energies, 3 runs (64 atoms, 60 k-points, spin-polarised): from 3.8 min (bands at 38 k-points) to 4.6 min (bands at 37 k-points) on 16 vCPUs (Intel Xeon), summing to 13 min.", "Together these used 29 vCPU-hours."]}}